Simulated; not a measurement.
{"formula": "Sc2ZrRu3", "space_group": "P-3m1", "property": "relaxed structure and formation energy", "method": {"name": "r²SCAN", "program": "dft", "known_error": "On alloys and other crystals with few anions or none in our tests, it missed measured formation enthalpies by 0.05 eV per atom and volumes by 1.5% on average. Its competing phases and elements may have used one too. Put on one zero, their energies agreed within 0.13 meV per atom in nine of ten, but about one magnetic run in fifty ended in another state."}, "notes": ["A learned potential took the relaxation's first steps, and DFT finished it. No distortion of lower symmetry was looked for, except any that an order of spins or orbitals brings, so the crystal may be unstable against one.", "The hull is built from a list of measured and predicted phases of these elements, in the same method. Most of those were relaxed by a learned potential and then loosely by DFT, which in a few left the potential's cell as it was.", "In our tests the cohesive energies of 22 transition metals missed by 0.4 eV per atom on average, and a compound carries its elements' errors in proportion.", "The states at the Fermi level are averaged over about 0.1 eV.", "A label such as Ru1 counts that element's sites, in the structure's order."], "caution": "Some of these results are doubtful; see the notes after them.", "values": {"formation_energy_eV_per_atom": -0.662, "energy_above_hull_meV_per_atom": 0, "cohesive_energy_eV_per_atom": 6.1, "band_gap_eV": 0.0, "states_at_fermi_level_per_eV_per_atom": 0.53, "unenhanced_sommerfeld_coefficient_mJ_per_K2_per_mol_of_atoms": 1.25, "density_g_per_cm3": 8.09, "volume_Å3_per_atom": 16.58, "magnetic_order": "none", "dimensions_of_bonding": 3, "is_polar": false, "nearest_neighbours_Å": {"Sc–Ru": 2.77, "Zr–Ru": 2.78}, "neighbours": {"Sc": "8 Ru (4 at 2.77, 1 at 2.79 and 3 at 2.80 Å), 3 Sc at 3.18 Å and 3 Zr at 3.23 Å", "Zr": "8 Ru at 2.78 Å and 6 Sc at 3.23 Å", "Ru1": "6 Sc at 2.77 Å, 2 Zr at 2.78 Å and 6 Ru at 3.22 Å", "Ru2": "5 Sc (1 at 2.77, 1 at 2.79 and 3 at 2.80 Å), 3 Zr at 2.78 Å and 6 Ru (3 at 3.19 and 3 at 3.22 Å)"}, "lowest_mixture_of_other_formulas": [{"formula": "Sc3ZrRu4", "space_group": "R-3m", "share_of_atoms": 0.667, "formation_energy_eV_per_atom": -0.64, "structure_is_from": "Alexandria"}, {"formula": "ScZrRu2", "space_group": "Fm-3m", "share_of_atoms": 0.333, "formation_energy_eV_per_atom": -0.706, "structure_is_from": "the Materials Project"}], "energy_above_that_mixture_meV_per_atom": 0}, "structure": {"cell": {"a": 4.543, "c": 5.564}, "sites": [["Sc", "2d", "1/3", "2/3", 0.3386], ["Zr", "1a", 0, 0, 0], ["Ru", "1b", 0, 0, 0.5], ["Ru", "2d", "1/3", "2/3", 0.837]], "relaxed_in": "r²SCAN", "before_relaxation": {"source": "a guess, made by putting other elements into another crystal's structure, and relaxing or resizing it with learned potentials", "space_group": "P-3m1", "cell": {"a": 4.572, "c": 5.544}, "sites": [["Sc", "2d", "1/3", "2/3", 0.3423], ["Zr", "1a", 0, 0, 0], ["Ru", "1b", 0, 0, 0.5], ["Ru", "2d", "1/3", "2/3", 0.8381]]}}, "notes_on_the_results": {"notes": ["The formation energy is relative to hcp Sc (ferromagnetic in r²SCAN, unlike the real metal; the moments lower it by about 40 meV per atom), ω-Zr (lower in r²SCAN than its usual form) and hcp Ru.", "Learned potentials relaxed some other structures of this formula and put them higher, and DFT didn't calculate them, so one may still be lower.", "The relaxed crystal is itself among the listed phases, one built by analogy with a form of PaSc₂Ru₃.", "No lower state came from starting with parallel spins."]}, "run_times": {"relaxation_and_ground_state": ["The learned potential PET-MAD, first guess at the structure, which DFT may not use (6 atoms): 11 s on 4 vCPUs (AMD EPYC).", "r²SCAN single point, 5 runs (6 atoms): from 11 s (100 k-points, spin-polarised) to 19 s (972 k-points) on 4 vCPUs (AMD EPYC), summing to 71 s.", "r²SCAN relaxation (6 atoms, 448 k-points, 5 steps): 22 s on 4 vCPUs (AMD EPYC).", "r²SCAN single point with band energies (6 atoms, 525 k-points, bands at 231 k-points): 23 s on 4 vCPUs (AMD EPYC).", "Together these used 8.5 vCPU-minutes."]}}